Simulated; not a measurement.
{"formula": "Ti2NbPd", "space_group": "P4/mmm", "property": "electric field gradients and quadrupole couplings", "method": {"name": "r²SCAN", "program": "our DFT code", "known_error": "In our tests on 74 crystals, 83 quadrupole couplings of various elements lay typically 10% from the measured ones, and within 25% four times in five, though small ones can be far off."}, "notes": ["The gradients are for atoms at rest. Vzz is the tensor's principal value of largest size. A coupling is the size of eQVzz/h, for the isotope's tabulated quadrupole moment Q (Stone, IAEA, INDC(NDS)-0833, 2021).", "The gradient at Pd is what is left of large parts that cancel. In our repeats of gradients over 0.3 × 10²¹ V/m² that passed our other checks, our DFT code's and VASP's sizes differed by over a quarter at 3 of 36 sites of Pd and 12 of 55 of Pt."], "caution": "Some of these results are doubtful; see the notes after them.", "values": {"sites": {"Ti": {"Vzz_1e21_V_per_m2": 1.65, "asymmetry": 0.0, "isotope": "49Ti", "quadrupole_coupling_size_MHz": 9.85, "highest_NQR_line_MHz": 2.11}, "Nb": {"Vzz_1e21_V_per_m2": -7.4, "asymmetry": 0.0, "Vzz_axis": "along c", "isotope": "93Nb", "quadrupole_coupling_size_MHz": 57.3, "highest_NQR_line_MHz": 9.55}, "Pd": {"Vzz_1e21_V_per_m2": 11.8, "asymmetry": 0.0, "isotope": "105Pd", "quadrupole_coupling_size_MHz": 188, "highest_NQR_line_MHz": 56.4}}}, "structure": {"cell": {"a": 4.483, "c": 3.221}, "sites": [["Ti", "2e", 0, 0.5, 0.5], ["Nb", "1a", 0, 0, 0], ["Pd", "1c", 0.5, 0.5, 0]], "relaxed_in": "r²SCAN", "starting_structure": "a calculated one from the Alexandria database"}, "ground_state": {"method": "r²SCAN", "program": "our DFT code", "energy_above_hull_meV_per_atom": 59, "magnetic_order": "none"}, "notes_on_the_results": {"notes": ["By Löwdin's projections, Nb's d orbitals hold 4.71 electrons, and dxy + dx²−y² − (dxz + dyz)/2 − dz² is 0.00, with z along the axis of Vzz. These counts move charge from anions to cations, so they compare only between sites with like neighbours, and to about 0.03 electron. A positive imbalance makes Vzz more positive, but uneven p orbitals, which aren't counted, often outweigh it.", "At Ti and Pd, a coarser mesh of k-points may change the gradient by up to a quarter, or by 0.04 × 10²¹ V/m² where it is small.", "The remaining notes are on the crystal's structure and ground state.", "Another structure of this formula, one from Alexandria in space group P4/mmm too but with its atoms arranged differently, lies 43 meV per atom below the crystal."]}, "run_times": {"this_property": ["Our DFT code, r²SCAN single point with electric field gradients (4 atoms, 15,876 k-points): 27 s on 16 vCPUs (Intel Xeon).", "Our DFT code, r²SCAN single point with electric field gradients (4 atoms, 5,832 k-points): 18 s on 4 vCPUs (AMD EPYC).", "Our DFT code, r²SCAN single point (4 atoms, 3,328 k-points): 38 s on 4 vCPUs (Intel Xeon).", "Together these used 11 vCPU-minutes."]}}